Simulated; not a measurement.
{"formula": "AmZnPO", "space_group": "R-3m", "property": "Bader charges", "method": {"name": "r²SCAN, with Bader's analysis of the density", "program": "our DFT code", "known_error": "In our tests on over 100 crystals, our DFT code's and VASP's mean charges of an element differed by 0.01 e in the median, and by about 0.3 e at most, in perchlorates, where our DFT code's match a calculation with all the electrons."}, "notes": ["A Bader charge is not an oxidation state: in a salt it's usually smaller, and in an alloy it also counts how the atoms share the space.", "Our own script averages the atoms' charges, and gives any maximum of the density on a bond between two like atoms of a non-metal or metalloid to those atoms.", "Electrons between the atoms, as in an electride, count as an atom's unless the density has a maximum there.", "The values leave out spin–orbit coupling.", "The remaining notes are on the crystal's structure and ground state.", "Nearly all the compounds of Am from which the hull is built are copies of like elements' compounds, so a missing competing phase is likelier than usual.", "A partly filled 5f shell has several states in r²SCAN, and a calculation can end in one that is up to 0.1 eV per atom above the lowest, with another gap and another ranking of the magnetic orders. In our tests, r²SCAN's volumes for metals with moments on americium ran from 4 to 15% too large. In our tests against measurement, r²SCAN bound trivalent americium too weakly, by about 0.8 eV for each Am atom, and tetravalent by 0.4. So it can make americium divalent where it really isn't.", "The ground state's moments on americium are the spins alone, without the orbital moments that spin–orbit coupling brings. In trivalent americium, the usual kind, the orbital moment cancels the spin, so americium may really have no moment.", "DFT can miss strong correlation in the 5f bands of americium, so the real states at the Fermi level may be quite different.", "r²SCAN can give a metal moments that are too large, or that the real one lacks, and can choose the wrong order."], "caution": "The crystal's structure or ground state is in some doubt; see the notes after the results.", "values": {"mean_charges_e": {"Am": 1.87, "Zn": 0.64, "P": -1.19, "O": -1.32}, "mean_basin_volumes_Å3": {"Am": 18.9, "Zn": 13.3, "P": 23.5, "O": 13.4}}, "structure": {"cell": {"a": 3.939, "c": 30.842}, "sites": [["Am", "6c", 0, 0, 0.1187], ["Zn", "6c", 0, 0, 0.3034], ["P", "6c", 0, 0, 0.3858], ["O", "6c", 0, 0, 0.1946]], "relaxed_in": "r²SCAN", "starting_structure": "a calculated one, made by putting other elements into a structure from the Materials Project or the Crystallography Open Database, with its cell estimated from like compounds, by learned potentials and a fit to DFT's volumes"}, "ground_state": {"method": "r²SCAN", "program": "our DFT code", "energy_above_hull_meV_per_atom": 0, "magnetic_order": "ferromagnetic", "kind_of_order_is_decided_in_this_method": false}, "notes_on_the_results": {"notes": ["The remaining notes are on the crystal's structure and ground state.", "The magnetic order is undecided, since the lowest states are too close to rank with confidence.", "Spin–orbit coupling takes the ground state's density of states at the Fermi level from 0.38 to 0.54 per eV per atom. So large a change may come from a sharp peak, and is then unreliable."]}, "run_times": {"this_property": ["Our DFT code, r²SCAN single point with Bader charges (8 atoms, 784 k-points, spin-polarised): 27 s on 16 vCPUs (Intel Xeon)."]}}